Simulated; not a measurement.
{"formula": "Rb2Zn3(SeO3)4", "space_group": "P2_1/c", "property": "relaxed structure and ground state", "method": {"name": "MS2", "program": "VASP 6.6.1", "in_general": "The crystal is relaxed with density functional theory in VASP, a plane-wave PAW code, using MS2, a meta-GGA functional, with spin. DFT starts from a learned potential's guess (PET-MAD or PET-OMat) where that lies near the starting structure, and from the starting structure too where the guess goes far. A few collinear magnetic orders are tried wherever a moment survives, and the relaxation keeps the starting symmetry unless such an order lowers it. All this is at 0 K, for perfectly ordered crystals, without zero-point energy, spin–orbit coupling, a Hubbard U or long-range dispersion forces. VASP gives the energies, forces and stresses, and our own optimiser moves the atoms and the cell, with the stress corrected for the finite cutoff. In our tests, runs on one structure settled in states up to 0.17 eV per atom apart, and volumes were up to 8% too small."}, "structure": {"cell": {"a": 14.043, "b": 7.176, "c": 14.845, "beta": 95.17}, "sites": [["Rb", "4e", 0.0044, 0.1205, 0.3357], ["Rb", "4e", 0.495, 0.6581, 0.1707], ["Zn", "4e", 0.1018, 0.1556, 0.0771], ["Zn", "4e", 0.259, 0.1119, 0.7725], ["Zn", "4e", 0.3865, 0.1163, 0.08], ["Se", "4e", 0.1206, 0.6005, 0.404], ["Se", "4e", 0.2452, 0.5547, 0.725], ["Se", "4e", 0.2542, 0.0199, 0.5582], ["Se", "4e", 0.3834, 0.6641, 0.4057], ["O", "4e", 0.0185, 0.7224, 0.3713], ["O", "4e", 0.0747, 0.0949, 0.9486], ["O", "4e", 0.1413, 0.0839, 0.5787], ["O", "4e", 0.1454, 0.5262, 0.2994], ["O", "4e", 0.1737, 0.5583, 0.6255], ["O", "4e", 0.2053, 0.1395, 0.2769], ["O", "4e", 0.299, 0.2174, 0.5141], ["O", "4e", 0.3116, 0.4892, 0.1651], ["O", "4e", 0.3556, 0.0137, 0.1974], ["O", "4e", 0.3724, 0.0522, 0.8572], ["O", "4e", 0.4069, 0.6184, 0.5181], ["O", "4e", 0.4922, 0.7394, 0.3764]], "relaxed_in": "MS2", "starting_structure": "a measured one from the Crystallography Open Database", "before_relaxation": {"space_group": "P2_1/c", "cell": {"a": 14.063, "b": 7.103, "c": 14.608, "beta": 94.31}, "sites": [["Rb", "4e", 0.0001, 0.1315, 0.339], ["Rb", "4e", 0.4964, 0.6597, 0.1673], ["Zn", "4e", 0.1052, 0.1591, 0.0758], ["Zn", "4e", 0.2582, 0.101, 0.7702], ["Zn", "4e", 0.3867, 0.1257, 0.0782], ["Se", "4e", 0.1187, 0.6181, 0.4045], ["Se", "4e", 0.2446, 0.5437, 0.7274], ["Se", "4e", 0.2556, 0.0068, 0.552], ["Se", "4e", 0.383, 0.6713, 0.4061], ["O", "4e", 0.016, 0.7262, 0.3717], ["O", "4e", 0.0794, 0.0836, 0.9475], ["O", "4e", 0.145, 0.0764, 0.5702], ["O", "4e", 0.1504, 0.5539, 0.3008], ["O", "4e", 0.1774, 0.5582, 0.6274], ["O", "4e", 0.2006, 0.15, 0.2735], ["O", "4e", 0.3058, 0.1983, 0.5095], ["O", "4e", 0.308, 0.5044, 0.1594], ["O", "4e", 0.3518, 0.0324, 0.1998], ["O", "4e", 0.3717, 0.0399, 0.8534], ["O", "4e", 0.4045, 0.6162, 0.5178], ["O", "4e", 0.4908, 0.7456, 0.3788]]}}, "values": {"volume_Å3_per_atom": 17.74, "density_g_per_cm3": 3.9, "formation_energy_eV_per_atom": -1.244, "band_gap_eV": 4.42, "least_direct_gap_eV": 4.47, "magnetic_order": "none"}, "measured": ["The calculation began from the structure of COD 1560652 (Lü et al., Journal of Solid State Chemistry, 2016, doi:10.1016/j.jssc.2016.09.031)."], "notes_on_the_results": {"notes": ["Relaxed Rb₂Zn₃(SeO₃)₄: space group P2_1/c, 84 atoms in the primitive cell, 17.74 Å³ per atom, 3.90 g/cm³", "Neighbours: Rb1 has 8 O at 2.77 to 3.59 Å [1 more O at 3.94 Å]. Rb2 has 7 O at 2.84 to 3.26 Å [1 more O at 3.71 Å]. Zn1, Zn2 and Zn3 have 4 O at 1.92 to 1.98 Å [ZnO₄ tetrahedron, angles 91 to 128°]. Se1, Se2, Se3 and Se4 have 3 O at 1.70 to 1.72 Å [SeO₃ trigonal pyramid]. O1, O9 and O12 have 1 Se at 1.71 Å, 1 Zn at 1.98 Å (Se–O–Zn 119 to 126°) and 2 Rb at 2.91 to 3.26 Å. O2, O3, O4, O6, O8, O10 and O11 have 1 Se at 1.70 to 1.72 Å, 1 Zn at 1.94 to 1.98 Å (Se–O–Zn 120 to 127°) and 1 Rb at 2.77 to 3.03 Å. O5 has 1 Se at 1.71 Å, 1 Zn at 1.94 Å (Se–O–Zn 124°) and 1 Rb at 3.49 Å. O7 has 1 Se at 1.71 Å and 1 Zn at 1.92 Å (Se–O–Zn 124°). The shortest Rb–Zn distance is 3.82 Å, Rb–Se 3.83 Å and Zn–Zn 3.86 Å.", "DFT ends in this structure both from the starting structure and from a learned potential's guess.", "Formation energy: −1.244 eV per atom, from bcc Rb (space group Im-3m), hcp Zn (space group P6_3/mmc), trigonal Se (space group P3_121) and O₂ molecules.", "Magnetism: no moments survive from a start with parallel spins.", "Band gap (MS2): 4.42 eV, indirect, from Γ to a point near k = (0.43, 0.32, 0.03). The least direct gap is 4.47 eV, at a point near k = (0.16, 0, −0.02). Here k is in the reciprocal axes of the conventional cell."]}, "run_times": {"this_calculation": ["The learned potential PET-MAD, first guess at the structure, which DFT may not use (84 atoms): 20 s on 4 vCPUs (Intel Xeon).", "VASP, MS2 single point, 2 runs (84 atoms, 4 k-points, spin-polarised, light settings): 40 to 43 min each on 16 vCPUs (AMD EPYC).", "VASP, MS2 single point (84 atoms, 18 k-points): 40 min on 32 vCPUs (Intel Xeon).", "The learned potential PET-OMat, finite-difference Hessian to precondition DFT's relaxation, 3 runs (84 atoms): 26 to 34 s each on 4 vCPUs (Intel Xeon), summing to 86 s.", "VASP, MS2 relaxation, 3 runs (84 atoms, 4 k-points): from 2.4 h (9 steps) to 4.0 h (11 steps) on 32 vCPUs (Intel Xeon), summing to 9.8 h.", "VASP, MS2 single point with band energies, unfinished (84 atoms, 8 k-points): 8.1 h on 32 vCPUs (Intel Xeon).", "VASP, MS2 single point with band energies (84 atoms, 18 k-points, bands at 106 k-points): 4.7 h on 32 vCPUs (Intel Xeon).", "Together these used 766 vCPU-hours."]}}